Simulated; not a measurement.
{"formula": "KBiS2", "space_group": "R-3m", "property": "point defect", "of": {"defect": "Ba on K's site"}, "method": {"name": "HSE06 supercell at one k-point, with the atoms held where r²SCAN+rVV10 left them after a search in PBEsol, and corrected for its size", "program": "VASP 6.6.1, with our DFT code for the band gap and the permittivities, and pydefect 0.10.1 for the correction"}, "notes": ["Charges from +1 to −1 were calculated, in a supercell of 48 atoms whose images lie 11.3 Å apart. There, at one mean-value k-point, away from Γ, VASP relaxed nine defect structures with PBEsol, and then, with r²SCAN+rVV10, the best at each charge that the defect held. A relaxation stops, often at its first step in the second functional, once it is predicted to gain under 4 meV more in the first or 8 meV in the second, and that gain is counted. One that runs out of steps may have up to 50 meV left. The size correction (after Kumagai and Oba) uses a static permittivity of 8 to 60 by axis.", "Only the nearest neighbours are listed, so longer bonds may be left out.", "A shallow level's depth isn't the hybrid's own, since the model takes its mass and permittivity from the study in r²SCAN.", "The remaining notes are on the crystal's structure and ground state.", "Without spin–orbit coupling, the gap in r²SCAN+rVV10 of a compound of Pb, Bi or Po can be far wider than the real one, as it is in PbTe and Bi₂Te₃.", "With spin–orbit coupling a gap in r²SCAN+rVV10 is usually too narrow, so it needn't be nearer the real one than the gap without."], "caution": "Some of these results are doubtful; see the notes after them.", "structure": {"cell": {"a": 4.105, "c": 22.032}, "sites": [["K", "3a", 0, 0, 0], ["Bi", "3b", 0, 0, 0.5], ["S", "6c", 0, 0, 0.2382]], "relaxed_in": "r²SCAN+rVV10", "starting_structure": "a measured one from the Crystallography Open Database"}, "values": {"host_band_gap_eV": 2.14, "stable_charges": [1, 0], "transition_levels": [{"charges": "+1/0", "above_valence_band_eV": 2.14, "below_conduction_band_eV": 0.0, "kind": "shallow donor"}]}, "ground_state": {"method": "r²SCAN+rVV10", "program": "our DFT code", "energy_above_hull_meV_per_atom": 0, "magnetic_order": "none"}, "notes_on_the_results": {"notes": ["VASP then ran HSE06 on two of the defect's structures and on the perfect cell, with the atoms held. Those are the states that were stable in r²SCAN or might become so, and the hybrid hasn't tested any other charge. The valence-band top is the perfect cell's highest level, moved by r²SCAN's step from its k-point to the true top, and the gap of 2.1 eV is HSE06's by our DFT code. These values leave out spin–orbit coupling, which narrows the ground state's gap by 0.55 eV.", "As the Fermi level rises through the gap, the defect's charge goes from +1 to 0. (+1/0) is shallow: no deeper state of its electron was found, and a hydrogen-like model with a calculated band mass of 0.28 free-electron masses binds it by under 0.01 eV. No negative state was found to be stable in the gap.", "Counting from the valence-band top, the study from r²SCAN+rVV10's energies, in the same gap, has (+1/0) shallow, under 0.01 eV from the conduction-band bottom by a hydrogen-like model.", "At a charge of +1, it has 6 S at 3.15 Å, where K had 6 S at 3.16 Å.", "In HSE06 some of the charge is in a band at a charge of 0, so that state is left out.", "At a charge of −1 the extra electrons spread widely from each of the search's usual starting structures that settled in PBEsol, whose conduction band lies too low. So three distorted starting structures were relaxed again at a k-point where that band lies 0.29 eV higher. None gave a settled structure with those electrons localised in the gap. A DX centre isn't ruled out.", "These further numbers aren't settled. A state at a charge of 0 isn't counted, since some of the charge is in a band. If it is counted, then by HSE06's own states, at +1 and 0, (+1/0) lies 0.42 eV inside the conduction band. The energy of so spread an electron depends on the cell. At its one k-point, the perfect crystal's lowest empty level lies 0.59 eV above the conduction-band bottom, and the electron gains up to 0.10 eV by exchange with itself.", "The remaining notes are on the crystal's structure and ground state.", "Learned potentials relaxed some other structures of this formula and put them higher, and DFT didn't calculate them, so one may still be lower."], "on_the_method": {"known_error": "Twenty donors' levels were 0.13 eV from measured ones on average, but the eight deeper than 0.1 eV were 0.3 off and the worst 1.2."}}, "run_times": {"this_property": ["Our DFT code, r²SCAN single point, 2 runs (4 atoms): 4 s (100 k-points) and 6 s (392 k-points) on 4 vCPUs (AMD EPYC).", "Our DFT code, r²SCAN single point with band energies, 4 runs (4 atoms, 100 k-points): from 4 s (bands at 15 k-points) to 7 s (bands at 69 k-points) on 4 vCPUs (AMD EPYC), summing to 22 s.", "Our DFT code, HSE06 single point with band energies (4 atoms, 100 k-points, bands at 5 k-points): 34 s on 16 vCPUs (AMD EPYC).", "Our DFT code, r²SCAN single point with band energies (4 atoms, 196 k-points, bands at 4 k-points): 7 s on 4 vCPUs (AMD EPYC).", "Our DFT code, r²SCAN DFPT Γ-point phonons, permittivity and Born charges with their ground state (4 atoms, 196 k-points, further k-points of its own for the field's response): 22 s on 4 vCPUs (AMD EPYC).", "Our DFT code, r²SCAN DFPT Γ-point phonons with their ground state (4 atoms, 578 k-points): 13 s on 16 vCPUs (AMD EPYC).", "pydefect, finite-size charge corrections, 9 runs: 2 to 3 s each on 4 vCPUs, summing to 19 s.", "Its runs, timed or not, include those on the perfect crystal, and the semilocal search for the defect's structures."]}}